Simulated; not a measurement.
{"formula": "VAl3", "space_group": "I4/mmm", "property": "Seebeck coefficient against doping and temperature", "of": {"carriers": "electrons"}, "method": {"name": "Boltzmann equation at a constant relaxation time, on HSE06's bands with spin–orbit coupling, as our own script fitted them to its levels and r²SCAN's", "program": "The DFT code and BoltzTraP2 26.3.1", "known_error": "In our tests on five undoped semimetals at 300 K, it had the wrong sign in two, and missed the measured coefficients by 8 to 79 μV/K, while it gave another, Fe₂VAl, a false gap of about 1 eV. Our only test on a doped crystal whose bands overlap by over 0.1 eV in r²SCAN was Cu₃SbSe₄, which is really a semiconductor, and there it missed measured coefficients by up to 370 μV/K."}, "notes": ["BoltzTraP2 interpolated the bands from 530 k-points that symmetry leaves distinct, and misses further points near the edges by about 3 meV.", "Each mass is that of one parabolic band with as many electrons and the same conductivity or Seebeck coefficient. Those are of the electrons alone, and count the undoped crystal's own among them.", "The values without an axis are for grains of all orientations side by side.", "While one sign of carrier conducts, the coefficient depends on how the relaxation time changes with energy, and not on its length. The second set of values has scattering in proportion to the density of states, which in doped crystals missed measurements by more, nearly always falling short, and sometimes had the wrong sign. Among undoped semimetals it had the measured sign in CoSi, NbP, NbAs and TaAs, but on r²SCAN's bands not in Fe₂VAl.", "Doping only moves the Fermi level in the static crystal's bands, which is crude at 10²¹ per cm³. Phonon drag and polarons are left out, and whether the crystal can be so doped or so heated isn't calculated."], "caution": "Some of these results are doubtful; see the notes after them.", "structure": {"cell": {"a": 3.744, "c": 8.24}, "sites": [["V", "2a", 0, 0, 0], ["Al", "2b", 0, 0, 0.5], ["Al", "4d", 0, 0.5, 0.25]], "relaxed_in": "r²SCAN", "starting_structure": "a calculated one from the Materials Project"}, "values": {"net_doping_per_cm3": [1e+18, 1e+19, 1e+20, 1e+21], "seebeck_coefficient_microvolt_per_K": {"300 K": [-3, -7, -36, -17], "600 K": [-20, -21, -36, -34], "900 K": [-19, -21, -30, -48]}, "seebeck_coefficient_with_scattering_by_density_of_states_microvolt_per_K": {"300 K": [-112, -111, -95, -4], "600 K": [-99, -98, -90, -11], "900 K": [-86, -86, -80, -20]}, "seebeck_coefficient_by_axis_microvolt_per_K": {"a": {"300 K": [-14, -18, -52, -15], "600 K": [-39, -41, -55, -32], "900 K": [-33, -35, -44, -49]}, "c": {"300 K": [7, 4, -19, -20], "600 K": [6, 5, -8, -36], "900 K": [2, 1, -8, -46]}}, "conductivity_over_relaxation_time_1e18_per_ohm_m_s": {"300 K": [13, 13, 15, 63], "600 K": [24, 24, 25, 63], "900 K": [33, 33, 34, 63]}, "conductivity_over_relaxation_time_by_axis_1e18_per_ohm_m_s": {"a": {"300 K": [9.9, 10, 11, 62], "600 K": [20, 20, 22, 63], "900 K": [30, 30, 32, 62]}, "c": {"300 K": [21, 21, 22, 64], "600 K": [30, 30, 31, 64], "900 K": [39, 39, 39, 64]}}, "undoped_seebeck_coefficient_microvolt_per_K": {"300 K": -3, "600 K": -19, "900 K": -19}, "undoped_seebeck_coefficient_with_scattering_by_density_of_states_microvolt_per_K": {"300 K": -112, "600 K": -99, "900 K": -86}, "undoped_seebeck_coefficient_by_axis_microvolt_per_K": {"a": {"300 K": -13, "600 K": -39, "900 K": -33}, "c": {"300 K": 7, "600 K": 6, "900 K": 3}}, "undoped_conductivity_over_relaxation_time_1e18_per_ohm_m_s": {"300 K": 13, "600 K": 23, "900 K": 33}, "undoped_conductivity_over_relaxation_time_by_axis_1e18_per_ohm_m_s": {"a": {"300 K": 9.9, "600 K": 20, "900 K": 30}, "c": {"300 K": 21, "600 K": 30, "900 K": 39}}, "undoped_carriers_of_each_sign_per_cm3": {"300 K": 1.3e+20, "600 K": 2.3e+20, "900 K": 3.4e+20}, "fermi_level_above_the_conduction_band_bottom_eV": {"300 K": [0.05, 0.05, 0.07, 0.39], "600 K": [0.09, 0.09, 0.11, 0.39], "900 K": [0.13, 0.13, 0.14, 0.38]}, "conductivity_mass_in_electron_masses": {"300 K": [0.41, 0.41, 0.39, 0.45], "600 K": [0.37, 0.37, 0.37, 0.45], "900 K": [0.38, 0.38, 0.38, 0.46]}, "seebeck_mass_in_electron_masses": {"300 K": [1.2, 1.2, 1.1, 0.55], "600 K": [0.87, 0.87, 0.84, 0.57], "900 K": [0.73, 0.73, 0.71, 0.58]}, "highest_power_factor_over_relaxation_time_1e10_W_per_m_K2_s": {"300 K": 6.7, "600 K": 10, "900 K": 15}, "doping_at_that_power_factor_per_cm3": {"300 K": 3e+20, "600 K": 4e+20, "900 K": 8e+20}, "seebeck_coefficient_at_that_power_factor_microvolt_per_K": {"300 K": -54, "600 K": -53, "900 K": -51}, "overlap_of_these_bands_eV": 0.04}, "ground_state": {"method": "r²SCAN", "program": "dft", "energy_above_hull_meV_per_atom": 0, "magnetic_order": "none"}, "notes_on_the_results": {"notes": ["The bands are r²SCAN's, corrected by a fit to HSE06's own levels at 109 k-points. Near the edges the fit misses a point that is left out of it by about 29 meV, on average.", "The bands have an overlap of 0.04 eV, against an overlap of 0.11 eV in r²SCAN with spin–orbit coupling. A narrow gap or an overlap can change much with the method, and these results with it.", "Within 0.3 eV of their bottom, the conduction bands have minima at the zone-boundary point k = (0, 0, 1) (one valley) and at the zone-boundary point k = (0, 0, 1) (one valley, 0.09 eV higher). Here k is in the reciprocal axes of the conventional cell. Near the valence band's top the fit misses one of HSE06's own levels by 134 meV. Near the conduction band's bottom the fit misses one of HSE06's own levels by 125 meV, so a valley there may be only the fit's, and the electrons' masses and coefficients may be well off. Valleys with a barrier of under 15 meV between them count as one.", "If the real crystal has a gap, even HSE06 may leave it too narrow or closed, since the structure was relaxed without one, which can move the bonds that set it.", "The undoped crystal's own electrons and holes change the coefficient by 10 μV/K or more up to 10²⁰ per cm³ at 300 K, up to 10²⁰ at 600 K and up to 10²⁰ at 900 K, and the second set's often at heavier doping and lower temperature too. Those values hang on the overlap, and on giving electrons and holes the same relaxation time.", "The undoped values hang on the overlap, and the coefficient above all on the assumption that electrons and holes have the same relaxation time.", "The highest power factor is sought among the dopings of 10¹⁷ to 10²¹ per cm³ that give the coefficient the carriers' own sign, and leave the Fermi level within 0.5 eV of the overlap. At 300, 600 and 900 K its coefficient is under 100 μV/K in size, so the carriers' own conduction of heat would leave a poor thermoelectric.", "The remaining notes are on the crystal's structure and ground state.", "The ground state's bands, in r²SCAN, touch or overlap only slightly, and that functional can close a real gap."]}, "run_times": {"this_property": ["r²SCAN+SOC single point with band energies, 5 runs (4 atoms, 864 k-points): from 5 s (bands at 66 k-points) to 10 s (bands at 96 k-points) on 16 vCPUs (AMD EPYC), summing to 36 s.", "r²SCAN+SOC single point with band energies, 3 runs (4 atoms, 864 k-points): from 11 s (bands at 7 k-points) to 20 s (bands at 21 k-points) on 4 vCPUs (AMD EPYC), summing to 43 s.", "Gaussian-process model of a hybrid's correction to the bands, 5 runs: 2 to 3 s each on 4 vCPUs (Intel Xeon), summing to 12 s.", "HSE06+SOC single point with band energies, 4 runs (4 atoms, 128 k-points, light settings): from 74 s (bands at 20 k-points) to 2.8 min (bands at 28 k-points) on 16 vCPUs, summing to 7.4 min.", "BoltzTraP2, band interpolation and Boltzmann transport (4 atoms, 5 bands, 530 irreducible k-points): 28 s on 4 vCPUs (Intel Xeon).", "BoltzTraP2, band interpolation and search for valleys (4 atoms, 5 bands, 530 irreducible k-points): 28 s on 4 vCPUs (Intel Xeon).", "Together these used 2.3 vCPU-hours."]}}